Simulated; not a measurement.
{"formula": "HgPSeS2", "space_group": "P-1", "property": "refractive index and optical absorption", "method": {"name": "r²SCAN+rVV10 by independent particles, moved to HSE06's gap, without excitons, local fields, phonons or spin–orbit coupling", "program": "dft", "known_error": "In our tests on 54 crystals with direct gaps over 1.2 eV, it missed the refractive index measured below the gap by 3% on average, while Abbe numbers were about a quarter too high, and absorption near the edge was often only half the measured."}, "notes": ["Local fields would lower the index and the absorption most for light polarised perpendicular to its chains. If p, d or f levels of Hg form a band edge, spin–orbit coupling mixes them, which can brighten a weak or forbidden transition, though not one that parity forbids, and can shrink the spread between polarisations.", "The onsets share the error of HSE06's gap. In our tests on 150 semiconductors to which it gave 1 to 4 eV, HSE06 missed the measured gap by 0.3 eV on average, and was up to about 1 eV too narrow in ionic ones.", "Coordinates of k are in the reciprocal axes of the conventional cell.", "The remaining notes are on the crystal's structure and ground state.", "The gap in r²SCAN+rVV10 is typically 20 to 30% too narrow, by our tests."], "caution": "The crystal's structure or ground state is in some doubt; see the notes after the results.", "values": {"refractive_index_at_long_wavelengths": 2.61, "electronic_permittivity": 6.83, "refractive_index_at_589_nm": 2.83, "refractive_index_at_589_nm_by_polarisation": {"at 11° from c": 2.56, "nearly perpendicular to the ac plane": 2.79, "at 20° from a": 3.1}, "birefringence_at_long_wavelengths": 0.445, "birefringence_at_589_nm": 0.535, "abbe_number": null, "onset_of_direct_absorption_at_1_per_μm_eV": 2.72, "onset_above_band_gap_eV": 0.4, "onset_of_direct_absorption_at_10_per_μm_eV": 3.28, "direct_absorption_at_589_nm_per_μm": 0, "efficiency_of_an_ideal_solar_cell_0.5_μm_thick_by_direct_absorption_percent": 6.6}, "structure": {"cell": {"a": 6.272, "b": 6.684, "c": 7.12, "alpha": 97.6, "beta": 103.96, "gamma": 118.57}, "sites": [["Hg", "2i", 0.1408, 0.2806, 0.4878], ["P", "2i", 0.4502, 0.9491, 0.3286], ["Se", "2i", 0.5622, 0.3902, 0.7548], ["S", "2i", 0.1082, 0.9014, 0.1932], ["S", "2i", 0.263, 0.7778, 0.7329]], "relaxed_in": "r²SCAN+rVV10", "starting_structure": "a calculated one from the Open Quantum Materials Database"}, "ground_state": {"method": "r²SCAN+rVV10", "program": "dft", "energy_above_hull_meV_per_atom": 0, "magnetic_order": "none"}, "notes_on_the_results": {"notes": ["Every transition is moved up by 0.56 eV, which makes the least direct gap 2.68 eV, as in HSE06. The band gap in HSE06 is 2.32 eV, and without phonons nothing is absorbed between the two.", "The transition across r²SCAN+rVV10's least direct gap, at a point near k = (0, −0.07, 0.03), is weak: its Kane energy 2|p|²/m is 0.30 eV, as a mean over polarisations. The first transition at that point whose mean Kane energy is 1 eV or more lies 0.64 eV higher.", "Some polarisation reaches 1 per μm at 2.68 eV, and at 2.89 eV all of them do, a spread of 0.21 eV. The first polarisation lies at 24° from b and the last at 28° from a, 81° apart.", "Up to 10 eV, the mean ε₂, smoothed by 0.1 eV, has peaks of 11 at 4.6 eV and 6.8 at 7.5 eV.", "The mean index rises by 0.2079 from 656 to 486 nm, for an Abbe number of 8.8, which doesn't count, since the crystal absorbs at or near those wavelengths.", "Sunlight (AM1.5G) offers 8.6 mA/cm² above the band gap of 2.32 eV, of which a film 500 nm thick on a mirror, with no reflection at its front, absorbs 3.6 by direct transitions. With only the radiative loss of a perfect absorber with that gap, a film's efficiency would be 6.6%. With so indirect a gap a real film also absorbs with a phonon's help, as silicon does, and could be far more efficient.", "The remaining notes are on the crystal's structure and ground state.", "The crystal's relaxation moved far from the starting structure."]}, "run_times": {"this_property": ["HSE06 single point with band energies (10 atoms, 48 k-points, bands at 8 k-points): 30 s on 16 vCPUs (Intel Xeon).", "r²SCAN+rVV10 single point with independent-particle optics (10 atoms, 80 k-points, 98 bands, k·p interpolation between the k-points): 1.7 min on 4 vCPUs (Intel Xeon).", "r²SCAN+rVV10 single point with independent-particle optics (10 atoms, 80 k-points, 1 k-point for the optics, 18 empty bands): 49 s on 4 vCPUs (Intel Xeon).", "Together these used 18 vCPU-minutes."]}}